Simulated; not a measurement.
{"step": "HBr* → Br* + H*", "covered_by": "Si*, 25 in the cell, or 18.4 a nm²", "face": "C54-TiSi₂(111)", "about": "Part of a network of reactions for the thermal atomic layer deposition of TiSi2 on itself. The slab was cut from the crystal at rev-vdW-DF2's lattice (a = 4.805, b = 8.267, c = 8.541 Å), and is 6.9 Å thick, with its lowest 42% of atoms held and Si outermost. In rev-vdW-DF2 it had the lowest surface energy of 26 endings of 9 low-index faces that aren't polar, each in its smallest cell, at chemical potentials midway between those of the film's equilibria with its two neighbouring solids. In rev-vdW-DF2's tests of this slab with Cl, CO and an adatom, a finer k-mesh than the energies' moved an energy of adsorption by up to 0.01 eV (1.1%), a wider cell (where the site was the same) by 0.006 eV (0.5%), and more held layers by 0.04 eV (3.5%), where the percentages are of those energies' mean size. The film is taken to be this form of the crystal, though it may grow in another, or be amorphous.", "method": "Plane-wave PAW DFT in our DFT code. rev-vdW-DF2 made the structures and vibrations, from starts that learned potentials proposed, and r²SCAN+rVV10, optB88-vdW and RPBE are single points on those structures. optB88-vdW is close kin to rev-vdW-DF2, so their agreement shows little. RPBE has no dispersion, so it binds large fragments too weakly, to the slab and to each other. A star marks what is adsorbed. Energies are electronic, with no zero-point energy unless they say so. PET-MAD ran with D3 dispersion. The slab is Ti24Si48, with its lowest 30 atoms held, in a cell of 1.36 nm² by 25 Å, with a dipole correction. Its k-mesh is 2×2 shifted for structures and 3×3 for energies, which are extrapolated from a Gaussian smearing of 0.2 eV. Each energy had a search for lower electronic states. rev-vdW-DF2's also tested for a magnet, and the other methods have spin only where it found one. In a bond or a structure the slab's atoms are marked (s) and the layer's (l), and z is from the slab's highest atom under the layer alone. Atoms count as bonded within 1.22 times the sum of their covalent radii plus 0.1 Å, and hollows of different stacking aren't told apart. Wavenumbers are with the slab held still, so by the reduced mass the stretch of a bond to one of its atoms is too low, by up to about half where that atom is much the lighter. The layer is held still too, so the stretch of a heavy atom's bond to one of its light atoms can be several times too low. The layer serves as the surface. Its atoms stay near their places in the lowest arrangement found in which all touch the slab, and none of the slab's moves by over about 1.8 Å. Each energy is taken against that layer alone. Whatever the equation names is added to the whole layer. Whether such a layer would form, or last at a process's temperature, isn't tested here. Each reactant and product is at its lowest found, in a cell of its own with the whole layer.", "the_layer_alone_in_rev-vdW-DF2": {"copies_by_their_bonds": {"Si to 1 Si": 7, "Si to 2 Si and 1 Ti": 4, "no bond to the slab": 4, "Si to 4 Si and 2 Ti": 3, "Si to 1 Si and 1 Ti": 2, "Si to 3 Si and 1 Ti": 2, "Si to 2 Si and 2 Ti": 2, "Si to 3 Si and 2 Ti": 1}, "contacts_of_bonding_length_between_copies": {"Si–Si": 42}, "it_rebuilds_the_face": "It moves atoms of the slab by up to about 1.3 Å."}, "search": "The learned potential PET-MAD began 18 scans and 40 guesses with the bonds half made, and refined the lowest. DFT tried 3 of its lowest paths, and a lower one may exist. Moves between sites are taken to be faster than the step.", "known_errors": ["Against 15 barriers of small molecules on Ru, Rh, Ir and NiAl, derived from measurements (three are those of functionals that match molecular beams, one of them RPBE), the mean absolute error was 0.41 eV (46% of the mean size) in rev-vdW-DF2, 0.50 (55%) in r²SCAN+rVV10, 0.35 (39%) in optB88-vdW and 0.16 (18%) in RPBE. On average rev-vdW-DF2 put the 7 from the gas 0.56 eV (77%) too low, the 5 splittings on the surface 0.29 eV (31%) too low and the 3 recombinations 0.28 eV (22%) too high. In rev-vdW-DF2, 29 differences between them of over 0.2 eV (0.87 on average) were 58% off, and 86% had the right sign. So rev-vdW-DF2 missed our pass mark (0.2 eV and 25%, with differences under 50% off and 85% right in sign). RPBE met it. Trends between faces are barely tested. No measured case had a halogen, a precursor or a large ligand, or was on Mo or a silicide.", "That check is of clean faces. Among spectators only two values were checked, water's binding among O on Ru and CO's barrier to burning among O on Rh (with 0.44 of a layer, against the measured 0.5), and the mean absolute error was 0.18 eV (20% of the mean size) in rev-vdW-DF2, 0.33 (37%) in r²SCAN+rVV10, 0.18 (21%) in optB88-vdW and 0.27 (30%) in RPBE. These are too few for a pass.", "A lower arrangement may exist. A fragment that is no step's reactant has seldom had such a start.", "Of 161 random states and tops on covered faces, a search twice as long from another seed found one lower by over 0.1 eV for 29 (18%), by 1.12 eV at most, and only a higher one for 25. It found one for 1 of the 2 that had none.", "In 14 random cases with no spin in the narrower cells, VASP's r²SCAN+rVV10 gave the saddles' heights over their two ends within 0.008 eV of this program's on average (1.0% of their mean size), and 0.04 eV at worst."], "outcome": "The top is a saddle that was converged on DFT's forces, with a negative curvature along its mode. DFT relaxations from its two sides gave the structures before and after it. Those could stop at 0.05 eV/Å, so either may be a shelf and no true minimum.", "top_above_the_reactants_eV": {"covered": {"rev-vdW-DF2": 0.38, "r²SCAN+rVV10": 0.43, "optB88-vdW": 0.52, "RPBE": 0.35, "range": "0.17 eV, 40% of their mean size (0.14 eV without RPBE)"}, "clean": {"rev-vdW-DF2": 0.0, "r²SCAN+rVV10": 0.0, "optB88-vdW": 0.01, "RPBE": 0.06}}, "top_above_the_free_molecule_eV": {"covered": {"r²SCAN+rVV10": -0.47, "optB88-vdW": -0.47, "RPBE": 0.01, "signs": "too near zero to tell"}, "clean": {"rev-vdW-DF2": -0.26, "r²SCAN+rVV10": -0.26, "optB88-vdW": -0.29, "RPBE": 0.1}}, "top_above_the_products_eV": {"covered": {"r²SCAN+rVV10": 2.38, "optB88-vdW": 2.91, "RPBE": 2.17}, "clean": {"rev-vdW-DF2": 1.18, "r²SCAN+rVV10": 1.26, "optB88-vdW": 1.18, "RPBE": 1.05}}, "reaction_energy_eV": {"covered": {"r²SCAN+rVV10": -1.96, "optB88-vdW": -2.39, "RPBE": -1.82, "signs": "agree"}, "clean": {"rev-vdW-DF2": -1.18, "r²SCAN+rVV10": -1.27, "optB88-vdW": -1.17, "RPBE": -0.99}}, "rise_of_the_top_from_the_clean_face_eV": {"r²SCAN+rVV10": -0.21, "optB88-vdW": -0.19, "RPBE": -0.09, "signs": "agree"}, "rates": {"about": "By transition-state theory, at kT/h over the highest in free energy of the top and the two sides, with no tunnelling, diffusion or count of equivalent paths. Where two fragments meet, a constant is per site, and is to be multiplied by both coverages. The adsorbate's atoms vibrate harmonically on a rigid slab, with imaginary modes and those under 50 cm⁻¹ raised to that, which understates the entropy of what is loosely bound. They leave out the layer's own vibrations and the entropy of its arrangements.", "°C": [200, 300, 400], "forward": {"rev-vdW-DF2_zero_point_change_to_the_top_eV": -0.04, "rev-vdW-DF2_prefactor_over_the_top_at_300_°C_per_s": "8.7e+11", "log10_rate_constant_per_s": {"rev-vdW-DF2": [8.3, 9.0, 9.4], "r²SCAN+rVV10": [7.8, 8.5, 9.1], "optB88-vdW": [6.8, 7.7, 8.3], "RPBE": [8.6, 9.2, 9.6], "range": [1.8, 1.5, 1.3], "range_without_RPBE": [1.5, 1.3, 1.1]}}, "backward": {"rev-vdW-DF2_zero_point_change_to_the_top_eV": -0.08, "rev-vdW-DF2_prefactor_over_the_top_at_300_°C_per_s": "3.3e+12", "log10_rate_constant_per_s": {"rev-vdW-DF2": [-10.8, -6.7, -3.8], "r²SCAN+rVV10": [-12.0, -7.7, -4.7], "optB88-vdW": [-17.7, -12.4, -8.6], "RPBE": [-9.8, -5.9, -3.1], "range": [7.9, 6.5, 5.5], "range_without_RPBE": [6.9, 5.7, 4.8]}}, "from_the_gas": {"about": "Of an ideal gas that is trapped at every collision, and then either leaves or takes this step, on 15 sites a nm².", "collisions_per_site_and_s_at_10_Pa": [9000.0, 8200.0, 7500.0], "log10_chance_per_collision": {"rev-vdW-DF2": [0.0, 0.0, 0.0], "r²SCAN+rVV10": [0.0, 0.0, 0.0], "optB88-vdW": [0.0, 0.0, 0.0], "RPBE": [-2.5, -2.5, -2.4], "range": [2.5, 2.5, 2.4], "range_without_RPBE": [0.0, 0.0, 0.0]}}}, "in_rev-vdW-DF2": {"apart": {"HBr*": "no bond to the slab", "Br*": "Br to 1 Si", "H*": "H to 1 Si"}, "along_the_path": {"before": {"eV_against_the_top_on_the_structures_mesh": -0.35, "parting_Br1–H2_Å": 1.51, "bonded": "no bond to the slab"}, "top": {"eV_against_the_top_on_the_structures_mesh": 0.0, "parting_Br1–H2_Å": 1.63, "bonded": "H to 1 Si"}, "after": {"eV_against_the_top_on_the_structures_mesh": -1.6, "parting_Br1–H2_Å": 4.1, "bonded": "Br to 1 Si; H to 1 Si"}}, "at_the_top": {"bonds_to_the_slab_Å": {"H2–Si(l)": [1.88]}, "own_bonds_Å": {"Br1–H2": 1.63}, "bader_charges_e": {"Br1": -0.32, "H2": 0.07}, "work_function_eV": {"the_layer_alone": 4.62, "with_it": 4.88}, "wavenumbers_cm-1": "38i 21 75 550 627 726", "structure_Å": "Br1 0.00 0.00 4.43; H2 -1.40 0.48 3.76; Si(l) -2.73 0.98 2.52"}}, "notes": ["On the clean face, the saddle's mode hardly changes the reacting Br–H distance, so it's mainly another motion, such as a turn, a slide or an approach to the slab."], "doubts": ["Some of these results are doubtful; see the notes after them."], "notes_on_the_results": {"doubts": ["HBr* moves distant atoms of the slab or the layer by up to 1.57 Å, so its energy may include a change of the face itself.", "In rev-vdW-DF2 4 of 5 starts of HBr* didn't stay as they were. The lowest of those became Br* + H*, 2.07 eV below the given state, which may be short-lived.", "Br* moves distant atoms of the slab or the layer by up to 1.32 Å, so its energy may include a change of the face itself.", "In rev-vdW-DF2 3 of 4 starts of Br* didn't stay as they were. The lowest of those moved an atom of the surface by 1.6 Å, 0.44 eV below the given state, which may be short-lived.", "H* moves distant atoms of the slab or the layer by up to 1.23 Å, so its energy may include a change of the face itself.", "In rev-vdW-DF2 2 of 5 starts of H* didn't stay as they were. The lowest of those moved an atom of the surface by 1.8 Å, 0.43 eV below the given state, which may be short-lived.", "The top moves distant atoms of the slab or the layer by up to 1.32 Å, so its energy may include a change of the face itself.", "The layer itself may not last. In rev-vdW-DF2 a structure of it in which a copy rose out of contact with the slab lay 0.59 eV lower, and was set aside."]}, "run_times": ["a search for a fragment's layers with the learned potential PET-MAD (102 atoms): 2,171 s on 16 vCPUs (AMD EPYC).", "anneals by molecular dynamics, and relaxations with a learned potential, and not DFT (97 atoms): 105 s on one shared H100.", "relaxations with a learned potential, and not DFT (97 atoms): 3 s on one shared H100.", "rev-vdW-DF2 relaxation of a slab in our DFT code, 5 runs (97 atoms): 133 to 431 s each on 16 vCPUs (AMD EPYC, Intel Xeon).", "rev-vdW-DF2 single point on a slab in our DFT code, with a search for lower electronic states, 4 runs (97 to 99 atoms): 18 to 316 s each on 16 vCPUs (AMD EPYC).", "a search for a fragment's poses with the learned potential PET-MAD (99 atoms): 254 s on 16 vCPUs (AMD EPYC).", "a search for a step's saddles with the learned potential PET-MAD, 2 runs (99 atoms): 528 to 1,751 s each on 16 vCPUs (Intel Xeon).", "rev-vdW-DF2 search for a saddle and its ends in our DFT code, with the learned potential PET-MAD choosing the steps (99 atoms): 2,033 s on 16 vCPUs (Intel Xeon).", "r²SCAN+rVV10 single point on a slab in our DFT code, with a search for lower electronic states, 2 runs (97 to 99 atoms): 134 to 391 s each on 16 vCPUs (AMD EPYC, Intel Xeon).", "optB88-vdW single point on a slab in our DFT code, with a search for lower electronic states, 2 runs (97 to 99 atoms): 48 to 144 s each on 16 vCPUs (Intel Xeon).", "RPBE single point on a slab in our DFT code, with a search for lower electronic states, 2 runs (97 to 99 atoms): 48 to 63 s each on 16 vCPUs (AMD EPYC, Intel Xeon).", "rev-vdW-DF2 force constants of an adsorbate by finite differences in our DFT code (99 atoms): 383 s on 16 vCPUs (Intel Xeon)."]}